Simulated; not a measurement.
{"formula": "Rb6PbBr8", "space_group": "R-3", "property": "spin–orbit splittings at the band edges", "method": {"name": "r²SCAN with spin–orbit coupling", "program": "dft", "known_error": "In our tests on 11 semiconductors with no atom heavier than tellurium, r²SCAN's split-off energies were typically 5% under the measured ones (in Carrier and Wei, arXiv:cond-mat/0403409), while its gaps are usually too narrow, and its spin splittings have had only one test against measurement (Sakano et al., arXiv:1205.3005)."}, "notes": ["The bands, and so the gap, were made self-consistent with spin–orbit coupling, with no atom moved.", "The crystal has an inversion, which with time reversal keeps every level twofold, so no band's spins are split.", "Coordinates of k are in the reciprocal axes of the conventional cell.", "The remaining notes are on the crystal's structure and ground state.", "Without spin–orbit coupling, the gap in r²SCAN+rVV10 of a halide of Tl or Pb is typically about 10% too narrow.", "With spin–orbit coupling a gap in r²SCAN+rVV10 is usually too narrow, so it needn't be nearer the real one than the gap without."], "values": {"r²SCAN_gap_without_the_coupling_eV": 4.49, "r²SCAN_gap_with_the_coupling_eV": 3.63, "valence_top_at": "zone-boundary point k = (0, 0, 1.5)", "conduction_bottom_at": "near k = (0.25, 0.21, 0.17)", "valence_spin_splitting_meV": 0, "valence_spin_splitting_coefficient_α_eV_Å": 0, "conduction_spin_splitting_meV": 0, "conduction_spin_splitting_coefficient_α_eV_Å": 0}, "structure": {"cell": {"a": 9.961, "c": 20.009}, "sites": [["Rb", "18f", 0.0154, 0.403, 0.9208], ["Pb", "3a", 0, 0, 0], ["Br", "6c", 0, 0, 0.3415], ["Br", "18f", 0.0084, 0.2547, 0.086]], "relaxed_in": "r²SCAN+rVV10", "starting_structure": "a calculated one from the Alexandria database"}, "ground_state": {"method": "r²SCAN+rVV10", "program": "dft", "energy_above_hull_meV_per_atom": 22, "magnetic_order": "none"}, "notes_on_the_results": {"notes": ["Without the coupling, the conduction edge at the zone-boundary point k = (0.5, 0, 0.5) has three levels within 320 meV. With it, the second pair of levels there lies 1.20 eV higher than the first, and the third 1.46 eV higher. The closest fit to one threefold level has a split-off energy of 1.31 eV. That doesn't count as a value, since levels so far apart may be unrelated, and fit by chance.", "Without the coupling, the valence edge isn't a threefold level that lies clear of the other bands, so it gets no split-off energy."]}, "run_times": {"this_property": ["r²SCAN single point, 2 runs (15 atoms): 5 s (3×3×3 k-mesh) and 9 s (80 k-points) on 4 vCPUs (AMD EPYC).", "r²SCAN single point with band energies, 3 runs (15 atoms, 3×3×3 k-mesh): from 6 s (bands at 33 k-points) to 28 s (bands at 40 k-points) on 16 vCPUs (AMD EPYC), summing to 40 s.", "r²SCAN+SOC single point with band energies (15 atoms, 3×3×3 k-mesh, with a search for the band edges over many further k-points): 15 s on 16 vCPUs (Intel Xeon).", "Together these used 16 vCPU-minutes."]}}